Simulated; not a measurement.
{"formula": "La3Zn3Ge2SbO14", "space_group": "P321", "property": "large polarons", "method": {"name": "r²SCAN, by Fröhlich's model and Feynman's solution of it, from the band masses, the Born charges and the vibrations at Γ", "program": "dft", "known_error": "In our tests on six simple semiconductors and halides, the electrons' coupling lay within 20% of the value that follows from measurements in five (listed by Devreese, arXiv:cond-mat/0004497) and was half of it in CuCl (whose measured phonon we took from memory), and holes, edges of d or f bands and compounds of Pb, Bi or Po weren't tested."}, "notes": ["The values leave out spin–orbit coupling.", "The remaining notes are on the crystal's structure and ground state.", "The gap in r²SCAN is typically 20 to 30% too narrow, by our tests."], "caution": "Some of these results are doubtful; see the notes after them.", "structure": {"cell": {"a": 8.328, "c": 5.238}, "sites": [["La", "3e", 0.4213, 0, 0], ["Zn", "3f", 0.7633, 0, 0.5], ["Ge", "2d", "1/3", "2/3", 0.5502], ["Sb", "1a", 0, 0, 0], ["O", "2d", "1/3", "2/3", 0.2169], ["O", "6g", 0.0837, 0.2238, 0.2192], ["O", "6g", 0.1516, 0.6811, 0.6994]], "relaxed_in": "r²SCAN", "starting_structure": "a measured one from the Crystallography Open Database"}, "values": {"electron_frohlich_coupling": null, "electron_polaron_binding_meV": null, "electron_polaron_mass_m_e": null, "hole_frohlich_coupling": null, "hole_polaron_binding_meV": null, "hole_polaron_mass_m_e": null, "mean_longitudinal_polar_phonon_meV": null}, "ground_state": {"method": "r²SCAN", "program": "dft", "energy_above_hull_meV_per_atom": 3, "magnetic_order": "none"}, "notes_on_the_results": {"notes": ["A vibration at Γ is imaginary, at 57i cm⁻¹, so the crystal would distort. That vibration's kinetic energy is 72% O and 24% La. The model can't be solved with that vibration. ε∞, which doesn't depend on the vibrations, is 3.73.", "The remaining notes are on the crystal's structure and ground state.", "The crystal's relaxation began in space group C2 with 23 atoms in the primitive cell, and ended within 0.03 Å of the higher symmetry of space group P321."]}, "run_times": {"this_property": ["r²SCAN DFPT Γ-point phonons, permittivity and Born charges with their ground state (23 atoms, 32 k-points, further k-points of its own for the field's response): 85 s on 16 vCPUs (AMD EPYC).", "r²SCAN single point with band energies, 5 runs (23 atoms, 32 k-points): from 12 s (bands at 26 k-points) to 1.8 min (bands at 393 k-points) on 16 vCPUs (AMD EPYC), summing to 3.2 min.", "r²SCAN single point with band energies (23 atoms, 32 k-points, bands at 1 k-point): 14 s on 4 vCPUs (AMD EPYC).", "Together these used 75 vCPU-minutes."]}}